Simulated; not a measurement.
{"formula": "Zn3CoAl8O16", "space_group": "P-4m2", "property": "lattice thermal conductivity", "of": {"temperature_K": 300}, "method": {"name": "the phonons' Boltzmann equation with three-phonon, four-phonon and isotope scattering but none by spins, and wave-like tunnelling between branches, on forces from r²SCAN+U", "program": "The DFT code, phono3py 4.13 and FourPhonon 1.3, with our own scripts for the force constants", "known_error": "In our test of r²SCAN near 300 K on 44 crystals that are bonded in three dimensions, it lay typically 13% above single crystals' measured values and 50% above polycrystals', and one in ten was off by a factor of 2. None of those was a metal or a magnet, or held hydrogen."}, "notes": ["The conductivity is a mean over directions, for the perfect lattice as it is at 0 K, whether or not that survives to this temperature.", "The force constants were fitted to the forces in 26 randomly displaced supercells, with Born charges found by perturbation theory with PBEsol+U, on the crystal as relaxed in that, with a U of 3.32 eV on Co.", "The forces are those of the antiferromagnetic state that was calculated, at 0 K. Heat that the spins carry is left out, and so is their scattering of phonons. That scattering would lower the lattice's part, above all where the spins are disordered. In our test at 300 K, MnF₂, MnO and MnTe, and NiO and Fe₂O₃ with a U, came out at 0.7 to 1.4 times their measured conductivities, but Cr₂O₃ at 3.4 times.", "The strongest bonds set the cubic forces' share, which says little of a loosely held atom.", "The carriers' medians are weighted by the heat that each mode carries, and that of the free path needn't be the product of the other two. These medians follow whichever modes still carry the heat, so more scattering can raise them.", "Branches are counted from the lowest at each wavevector.", "The phonons' mesh has 245 wavevectors, and a listed mode's share of the heat is that of all its equivalent wavevectors together. The modes nearest Γ also stand for the longer waves that the mesh misses, so their shares, and those of the lowest frequencies, depend on the mesh.", "Tunnelling between branches is in the conductivity, and is left out of the shares of the heat and of the medians.", "The crystal is taken as perfectly ordered, and any mixing of its elements on one kind of site, as in a solid solution, would usually lower the conductivity, and greatly if their masses differ widely.", "But for a few atoms, the crystal's cell is nearly 2 copies of a smaller one.", "The smaller cell's bands and phonon branches are folded into this one's zone, so a gap may be direct, or a state or mode lie at Γ, only by that folding.", "An element's sites are numbered in the order in which the structure lists them.", "The heat capacity and the diffusivity too are the vibrations' alone.", "Wavevectors q are in the reciprocal axes of the conventional cell.", "The remaining notes are on the crystal's structure and ground state.", "In our tests on oxides, the gap in r²SCAN with a U missed measured ones by 0.5 eV on average, and was about as often too wide as too narrow.", "r²SCAN+U can choose the wrong magnetic order, or give one to a crystal that really has none."], "values": {"conductivity_W_per_m_K": 28, "conductivity_by_axis_W_per_m_K": {"a": 27, "b": 27, "c": 28}, "isotopically_pure_conductivity_W_per_m_K": 28, "conductivity_in_100_nm_grains_W_per_m_K": 14, "frequency_below_which_heat_is_carried_in_100_nm_grains_cm-1": {"50%": 133, "90%": 376}, "percent_of_heat_by_the_lowest_three_branches_in_100_nm_grains": 55, "lattice_thermal_diffusivity_mm2_per_s": 9.3, "isochoric_heat_capacity_MJ_per_m3_K": 2.97, "heat_carriers": {"median_free_path_nm": 100, "median_speed_km_per_s": 4.6, "median_lifetime_ps": 21, "percent_of_heat_capacity_that_carries_half_the_heat": 0.84}, "frequency_below_which_heat_is_carried_cm-1": {"50%": 99, "90%": 310}, "percent_of_heat_by_frequency_cm-1": {"0 to 50": 13, "50 to 100": 39, "100 to 150": 26, "150 to 200": 4, "200 to 250": 2, "250 to 300": 6, "300 to 350": 5, "350 to 400": 1, "over 400": 5}, "percent_of_heat_by_branch": {"1": 23, "2": 29, "3": 23, "4": 3, "5": 3, "6": 0, "7 to 84": 19}, "modes_that_carry_the_most_heat": [{"branch": 3, "at": "q = (1/7, 0, 0)", "equivalent_wavevectors": 4, "frequency_cm-1": 75, "speed_km_per_s": 8.6, "lifetime_ps": 44, "percent_of_heat": 5.7}, {"branch": 2, "at": "q = (1/7, 0, 0)", "equivalent_wavevectors": 4, "frequency_cm-1": 47, "speed_km_per_s": 5.6, "lifetime_ps": 100, "percent_of_heat": 5.5}, {"branch": 3, "at": "q = (1/7, 0, 1/5)", "equivalent_wavevectors": 8, "frequency_cm-1": 107, "speed_km_per_s": 8.4, "lifetime_ps": 23, "percent_of_heat": 4.9}, {"branch": 2, "at": "q = (1/7, 0, 1/5)", "equivalent_wavevectors": 8, "frequency_cm-1": 55, "speed_km_per_s": 4.7, "lifetime_ps": 48, "percent_of_heat": 3.2}, {"branch": 2, "at": "q = (1/7, 1/7, 1/5)", "equivalent_wavevectors": 8, "frequency_cm-1": 80, "speed_km_per_s": 5.2, "lifetime_ps": 38, "percent_of_heat": 2.8}, {"branch": 1, "at": "q = (0, 0, 1/5)", "equivalent_wavevectors": 2, "frequency_cm-1": 46, "speed_km_per_s": 5.4, "lifetime_ps": 100, "percent_of_heat": 2.6}, {"branch": 2, "at": "q = (0, 0, 1/5)", "equivalent_wavevectors": 2, "frequency_cm-1": 46, "speed_km_per_s": 5.4, "lifetime_ps": 100, "percent_of_heat": 2.6}, {"branch": 3, "at": "q = (0, 0, 1/5)", "equivalent_wavevectors": 2, "frequency_cm-1": 67, "speed_km_per_s": 7.9, "lifetime_ps": 43, "percent_of_heat": 2.4}], "heat_capacity_weighted_anharmonic_linewidth_percent_of_frequency": 0.79, "cubic_forces_at_classical_thermal_displacements_percent_of_harmonic": 13, "four_phonon_percent_of_heat_carrying_phonons_scattering": 3, "tunnelling_percent_of_conductivity": 3}, "structure": {"cell": {"a": 5.718, "c": 8.086}, "sites": [["Zn", "1a", 0, 0, 0], ["Zn", "2g", 0, 0.5, 0.2498], ["Co", "1c", 0.5, 0.5, 0.5], ["Al", "4j", 0.25, 0, 0.3746], ["Al", "4k", 0.2497, 0.5, 0.8753], ["O", "4j", 0.2218, 0, 0.6108], ["O", "4j", 0.2781, 0, 0.1386], ["O", "4k", 0.2206, 0.5, 0.6402], ["O", "4k", 0.2784, 0.5, 0.1109]], "relaxed_in": "r²SCAN+U (U = 2.3 eV on Co)", "starting_structure": "a calculated one from the Alexandria database"}, "ground_state": {"method": "r²SCAN+U", "program": "dft", "energy_above_hull_meV_per_atom": 0, "magnetic_order": "antiferromagnetic"}, "notes_on_the_results": {"notes": ["The conductivity would be 3% higher without four-phonon scattering, and unchanged in the relaxation-time approximation.", "Our own correction for the longest sound waves, which phono3py's mesh samples poorly, gives 16% of the conductivity.", "The grains' walls are taken to scatter every phonon. The conductivity in grains includes 0.87 W/(m K) of tunnelling, which was calculated again with the walls' scattering added to the modes' widths.", "Tunnelling isn't calculated again for the mean values without four-phonon scattering and with one isotope of each element, but is held at 0.87 W/(m K).", "By the fitted force constants, the lowest optical mode at Γ is 157 cm⁻¹, moving the atoms mostly perpendicular to c, with 70% of its kinetic energy on Zn (59% on Zn2 and 11% on Zn1), 12% on Al and 11% on O; and the lowest mode of the waves that double the cell, at Z, is 104 cm⁻¹, moving the atoms mostly perpendicular to c, with 47% of its kinetic energy on Zn (24% on Zn1 and 23% on Zn2), 28% on O (10% on O4 and 10% on O2) and 25% on Al (18% on Al2). A mode can be low because its atoms are heavy, so these shares needn't show which atom is held most loosely.", "A separate calculation of its harmonic spectrum, by frozen waves, found no imaginary mode at its own wavevectors."]}, "run_times": {"this_property": ["Drawing of randomly displaced supercells: 5 s on 4 vCPUs (AMD EPYC).", "r²SCAN+U single point, 30 runs (spin-polarised): from 51 s (224 atoms, 2 k-points) to 2.7 min (280 atoms, 4 k-points) on 16 vCPUs (AMD EPYC), summing to 48 min.", "PBEsol+U single point, 2 runs (56 atoms, 16 k-points, spin-polarised): 25 to 28 s each on 4 vCPUs (AMD EPYC).", "PBEsol+U single point (56 atoms, 75 k-points, spin-polarised): 27 s on 16 vCPUs (AMD EPYC).", "PBEsol+U search for the lowest filling of the orbitals (56 atoms, 9 k-points, spin-polarised, light settings): 32 s on 4 vCPUs (AMD EPYC).", "PBEsol+U relaxation (56 atoms, 16 k-points, spin-polarised, 5 steps): 16 s on 16 vCPUs (AMD EPYC).", "PBEsol+U single point with band energies, 2 runs (56 atoms, 75 k-points, spin-polarised): 38 s (bands at 14 k-points) and 60 s (bands at 38 k-points) on 16 vCPUs (AMD EPYC).", "PBEsol+U DFPT permittivity and Born charges with their ground state (56 atoms, 16 k-points, further k-points of its own for the field's response, spin-polarised): 63 s on 16 vCPUs (AMD EPYC).", "phono3py and FourPhonon, phonon Boltzmann transport with three-phonon scattering and randomly sampled four-phonon processes, after a fit of force constants to given forces (28 atoms, 245 three-phonon q-points): 3.8 min on 16 vCPUs (Intel Xeon).", "Together these used 15 vCPU-hours."]}}